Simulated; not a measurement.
{"film": "amorphous Al₃O₃N", "guest": "Mg", "charge": "+2", "method": "Plane-wave PAW DFT in our DFT code, at Γ, in fixed periodic cells with one added atom of the guest. Many starts were proposed by a learned potential, and r²SCAN found every structure here, with a cutoff of 330 eV, coarse grids and a held total spin. Energies are single points at those structures, with a free spin and the program's search for lower electronic states, in r²SCAN, r²SCAN+rVV10 and PBEsol at 570 eV, and in HSE06 and DD-PBE0 at 510 eV. (The cutoffs are smooth, and the program's warnings quote their upper ends, 10% higher.) Another method may prefer another site, spin or path than r²SCAN's. DD-PBE0 is PBE0 with 1/ε∞ of exact exchange, here 0.31. A full shell with a wide gap was tested for a magnetic state only in r²SCAN. There is no spin–orbit coupling, and no thermal or zero-point term. A cell's highest filled and lowest empty Kohn–Sham levels are given where they lie at the guest, shifted for its images, which can put them outside the gap.", "cells": "The film is modelled by 6 periodic cells, with no surface, which were chosen from 12 for a low energy and a wide gap. First the learned potential PET-MAD-S 1.6 quenched them from the melt at a median rate of about 60 K/ps, with springs to keep hot anions from pairing. r²SCAN, in an earlier build of our DFT code, then aged each by keeping whichever of over 100 local disturbances lowered it, and r²SCAN+rVV10 relaxed it to zero stress. This record uses 2 of them.", "check_against_measurements": "This film and charge haven't been checked. In the method's main check, which it missed, singly charged ions' barriers in SiO₂ and As₂Se₃ were about a quarter too low. Six looser comparisons were from 56% too low to 31% too high, and four disputed or doubtful measurements were missed by factors of 2 to 9.", "known_errors": "Cells' barriers scatter by a median 21% of their mean. A missed chain leaves a barrier too high, and a missed site too low. Searched twice as hard from another seed, 11 barriers under 2.8 eV moved by a mean of 7% (37% at worst). Higher ones are usually too high: 11 moved by a mean of 12% (39% at worst), mostly downwards. The RPA, at r²SCAN's structures, differed from 113 full shells' barriers by a mean of 4%, and VASP's r²SCAN from 14 barriers by 1%. In cells four times as large, 9 barriers at charge +1 moved by a mean of 1.4%, and 3 other saddles weren't found again. Real films have rarer and deeper traps, and other defects, than a few small cells do.", "film_alone": {"atoms_in_a_cell": {"Al": 48, "N": 16, "O": 48}, "density_g_per_cm3": 3.19, "r²SCAN_permittivity_at_Γ_as_a_median_of_three_cells": {"static": 8.93, "optical": 3.19}, "gap_at_Γ_eV": {"r²SCAN": 3.8, "r²SCAN+rVV10": 3.74, "PBEsol": 3.14, "HSE06": 4.7, "DD-PBE0": 5.99}}, "definitions": "A cell's barrier is the highest top on the lowest chain of hops found that takes the guest from its lowest site to a site at least 10 Å away, and counts from the lowest site. The search, in r²SCAN, pulled the guest from the low sites in many directions, ran elastic bands between some of them, converged the saddles that mattered, and relaxed to both sides of each. The other methods were run only at the first site and r²SCAN's one or two highest tops, so they can miss their own highest. It's that atom's own barrier, with no field and no other defect. The charge is the whole cell's, and the barrier has no correction for its images. The film's strain energy is that of its atoms as they stand, with the guest taken away, over the untouched film. Its lasting change compares the last site with the first, each emptied and relaxed. Two of the film's atoms count as bonded up to 0.33 Å over their covalent radii's sum, unless both are Si, Ge, B or P and they share two or more N, O or C neighbours. A bond is listed as broken or made only if their distance also changes by over 0.5 Å, and a metal's contacts with metals, Si or Ge aren't listed.", "this_charge's_mean_energy_over_the_stablest_at_mid-gap_eV": {"r²SCAN": 0.0, "HSE06": 0.0}, "methods_spread_percent_of_r²SCAN's": 9, "methods_agree_on_the_cells'_order": true, "by_cell": {"cell 1": {"search": "7 paths that a learned potential proposed, 266 pulls and 15 bands met 113 sites and 35 converged saddles, in 9,100 force calls, of which the last 4,648 gained little or nothing.", "r²SCAN": {"lowest_site": {"film's_bonds_changed": {"broken": {"Al–O": 5, "Al–N": 1}, "made": {"Al–O": 5, "Al–N": 1}}, "neighbours_Å": "O 1.88, O 1.96, N 2.04, O 2.08", "guest's_Bader_charge_e": 1.74, "cell's_moment_μB": 0, "film's_strain_energy_eV": 1.54, "atoms_within_3.6_Å_of_the_guest_xyz": "O -0.29 -0.98 -1.58; O -1.26 0.63 1.36; N 1.44 1.36 0.47; O 0.21 -1.56 1.36; Al -1.60 -1.21 1.74; Al 0.18 1.67 2.23; Al 2.37 1.08 -1.23; N -2.54 -1.70 0.15; Al -1.80 -1.94 -1.54; O 2.36 -0.46 -2.10; Al 0.98 -1.30 -2.74; Al 1.54 -1.16 2.65; O 0.50 0.19 3.29; Al 1.32 3.14 -0.21; Al 0.88 -3.20 1.07; Al -2.83 1.56 1.41; N -1.50 1.73 -2.71"}, "highest_top": {"distance_from_the_lowest_site_Å": 5.7, "film's_bonds_changed_since_then": {"broken": {"Al–O": 9, "Al–N": 1}, "made": {"Al–O": 7, "Al–N": 1}}, "neighbours_Å": "O 1.95, O 2.01, O 2.14, N 2.28", "guest's_Bader_charge_e": 1.74, "cell's_moment_μB": 0, "film's_strain_energy_eV": 3.2, "atoms_within_3.6_Å_of_the_guest_xyz": "O -1.03 -1.02 -1.30; O 1.78 -0.21 -0.91; O 0.32 2.09 -0.30; N -2.12 0.46 0.69; Al 2.05 1.53 -0.31; Al -2.25 -1.30 -0.03; Al -1.98 1.89 -0.46; Al -1.54 -0.34 2.31; N -1.21 -2.04 1.51; O -0.16 0.59 2.81; Al -0.82 -0.01 -2.81; O 1.07 -2.87 0.09; Al 2.63 -1.82 -0.54; O 0.63 1.12 -2.99; N 2.58 1.41 1.40; O -1.89 1.52 -2.17; O 1.41 -1.37 2.72; Al 1.64 0.46 2.91; Al 0.71 -2.78 1.88; Al 2.28 0.63 -2.64"}, "hops": [{"top_eV": 1.17, "neighbours_at_the_top_Å": "O 1.97, O 2.02, N 2.20, N 2.30, O 2.47", "next_site_eV": 0.49, "neighbours_there_Å": "O 1.97, O 2.01, N 2.28, N 2.34, O 2.45", "guest_moves_Å": 1.1, "film's_largest_move_Å": 1.9, "lesser_sites_passed": 2}, {"top_eV": 2.91, "neighbours_at_the_top_Å": "O 1.96, N 1.99, N 2.07, O 2.39, N 2.45, Al 2.49, Al 2.58", "next_site_eV": 1.28, "neighbours_there_Å": "O 1.90, O 2.04, O 2.12, N 2.15, N 2.17", "guest_moves_Å": 3.9, "film's_largest_move_Å": 1.2, "lesser_sites_passed": 2}, {"top_eV": 2.9, "neighbours_at_the_top_Å": "O 1.85, N 2.00, O 2.08, O 2.62", "next_site_eV": 2.44, "neighbours_there_Å": "O 1.94, O 1.97, O 2.15, N 2.20", "guest_moves_Å": 2.3, "film's_largest_move_Å": 0.4}, {"neighbours_at_the_top_Å": "O 1.95, O 2.01, O 2.14, N 2.28", "next_site_eV": 0.64, "neighbours_there_Å": "O 1.90, O 1.97, O 1.98, O 2.09, O 2.17, O 2.23", "guest_moves_Å": 3.0, "film's_largest_move_Å": 1.0, "lesser_sites_passed": 1}, {"top_eV": 1.86, "neighbours_at_the_top_Å": "O 1.90, O 1.91, O 1.96, O 2.16, O 2.24", "next_site_eV": 1.44, "neighbours_there_Å": "O 1.94, O 1.94, O 1.97, O 1.97, Al 3.12", "guest_moves_Å": 1.4, "film's_largest_move_Å": 1.3}, {"top_eV": 2.95, "neighbours_at_the_top_Å": "O 1.80, O 1.96, O 2.15, O 2.17, O 2.53, O 2.56", "next_site_eV": 2.12, "neighbours_there_Å": "O 1.84, O 2.05, O 2.05, O 2.13, O 2.21", "guest_moves_Å": 2.9, "film's_largest_move_Å": 0.6}], "film's_bonds_changed_at_the_end": {"broken": {"Al–O": 8, "Al–N": 1}, "made": {"Al–O": 8, "Al–N": 1}}, "lasting_change_in_the_film_eV": 2.12}}, "cell 2": {"search": "483 pulls and 24 bands met 86 sites and 26 converged saddles, in 11,505 force calls, of which the last 3,954 gained little or nothing.", "r²SCAN": {"lowest_site": {"film's_bonds_changed": {"broken": {"Al–O": 4}, "made": {"Al–O": 3}}, "neighbours_Å": "O 1.95, O 1.98, O 2.04, O 2.21, N 2.33", "guest's_Bader_charge_e": 1.75, "cell's_moment_μB": 0, "film's_strain_energy_eV": 3.58, "atoms_within_3.6_Å_of_the_guest_xyz": "O -1.86 -0.20 0.56; O 1.31 -0.23 1.46; O 1.04 0.85 -1.54; O -0.76 2.08 0.01; N 0.07 -2.33 0.10; Al -0.18 2.07 -1.68; Al -1.61 -1.89 1.15; Al 1.05 -1.98 1.69; Al 1.17 1.20 2.44; O -0.61 -1.52 2.63; Al 1.32 -2.49 -1.34; O -2.09 -1.07 -2.10; O 2.71 -1.32 -1.25; Al -3.23 -0.63 -0.54; Al 2.60 0.24 -2.12; O -1.27 1.56 -2.91; O -0.37 1.31 3.30"}, "highest_top": {"distance_from_the_lowest_site_Å": 10.3, "film's_bonds_changed_since_then": {"broken": {"Al–N": 1, "Al–O": 4}, "made": {"Al–O": 7, "Al–N": 1}}, "neighbours_Å": "O 1.93, N 1.98, O 2.06, O 2.14, O 2.56", "guest's_Bader_charge_e": 1.74, "cell's_moment_μB": 0, "film's_strain_energy_eV": 4.2, "atoms_within_3.6_Å_of_the_guest_xyz": "O -1.64 -0.13 1.01; N 1.50 -0.57 -1.16; O 0.19 1.99 -0.51; O -1.26 -0.92 -1.47; O 0.54 -1.87 1.66; Al -1.02 -1.12 2.27; Al 0.67 -2.09 -1.65; Al 1.33 0.98 -2.21; Al -2.68 -0.06 -0.71; Al 0.63 2.57 1.19; O 1.55 1.35 2.12; O -2.52 1.68 -0.21; Al 3.07 0.07 -0.47; Al -1.43 2.70 -1.04; O -0.25 0.91 -3.09; O 0.25 -3.34 -0.53; Al -2.60 1.40 1.71; N -0.88 2.43 2.30; Al -1.03 -0.71 -3.22; O 2.83 1.61 -1.42; O 0.04 -0.35 3.56"}, "hops": [{"top_eV": 1.89, "top_is": "the highest point of a pull or a band, as no saddle converged", "neighbours_at_the_top_Å": "O 1.94, O 1.95, N 2.09, O 2.41, O 2.42, Al 2.46, O 2.63", "next_site_eV": 1.09, "neighbours_there_Å": "O 1.85, O 1.94, O 1.96, O 2.13", "guest_moves_Å": 2.0, "film's_largest_move_Å": 1.1, "lesser_sites_passed": 2}, {"top_eV": 2.01, "neighbours_at_the_top_Å": "O 1.86, O 1.86, O 1.98, O 2.06, Al 2.47, N 2.61", "next_site_eV": 0.51, "neighbours_there_Å": "O 2.02, O 2.07, O 2.24, N 2.25, O 2.28", "guest_moves_Å": 4.1, "film's_largest_move_Å": 0.4, "lesser_sites_passed": 3}, {"top_eV": 0.83, "neighbours_at_the_top_Å": "O 2.03, N 2.10, O 2.13, O 2.20", "next_site_eV": 0.34, "neighbours_there_Å": "O 2.02, O 2.07, O 2.19, N 2.25, O 2.29", "guest_moves_Å": 0.0, "film's_largest_move_Å": 0.3, "lesser_sites_passed": 1}, {"top_eV": 1.69, "neighbours_at_the_top_Å": "O 1.95, O 2.03, N 2.10, O 2.14", "next_site_eV": 1.03, "neighbours_there_Å": "O 1.95, O 1.97, O 2.07, O 2.10, O 2.19", "guest_moves_Å": 3.8, "film's_largest_move_Å": 1.8, "lesser_sites_passed": 1}, {"top_eV": 1.84, "neighbours_at_the_top_Å": "O 1.95, O 1.97, O 2.08, O 2.36, O 2.38", "next_site_eV": 0.66, "neighbours_there_Å": "O 2.02, O 2.06, O 2.08, O 2.18, O 2.20, N 2.31", "guest_moves_Å": 3.8, "film's_largest_move_Å": 1.8, "lesser_sites_passed": 3}, {"top_eV": 2.21, "neighbours_at_the_top_Å": "O 1.93, N 1.98, O 2.06, O 2.14, O 2.56", "next_site_eV": 1.84, "neighbours_there_Å": "O 1.87, O 1.94, N 2.01, O 2.04", "guest_moves_Å": 2.6, "film's_largest_move_Å": 1.6, "lesser_sites_passed": 1}], "film's_bonds_changed_at_the_end": {"broken": {"Al–N": 1, "Al–O": 6}, "made": {"Al–O": 9, "Al–N": 1}}, "lasting_change_in_the_film_eV": -0.34}}}, "doubts": ["Some of these results are doubtful; see the notes after them."], "notes_on_the_results": {"doubts": ["In cell 1 the guest leaves the film damaged, so a lower way probably exists, which may be a collective one."]}, "run_times": ["further relaxations at one charge, in r²SCAN at the searches' cutoff, in our DFT code, 2 runs (113 atoms): 774 to 896 s each on 8 vCPUs (Intel Xeon).", "a stretch of the search for hops, in r²SCAN at the searches' cutoff, in our DFT code, 4 runs (113 atoms): 2,177 to 7,339 s each on 16 vCPUs (AMD EPYC, Intel Xeon).", "searches for saddles and their ends with a learned potential, and not DFT, 2 runs (113 atoms): 454 to 545 s each on one shared H100.", "saddles from proposed paths, in r²SCAN at the searches' cutoff, in our DFT code (113 atoms): 1,668 s on 8 vCPUs (AMD EPYC).", "single points in r²SCAN, with the search for lower states, in our DFT code, 8 runs (112 to 113 atoms): 166 to 555 s each on 8 vCPUs (AMD EPYC, Intel Xeon).", "single points in r²SCAN, then r²SCAN+rVV10, then PBEsol, with the search for lower states, in our DFT code, 6 runs (113 atoms): 66 to 188 s each on 8 vCPUs (AMD EPYC, Intel Xeon).", "single points in HSE06, then DD-PBE0, with the search for lower states, in our DFT code, 6 runs (113 atoms): 14 to 28 s each on one H100.", "relaxations of the film with the guest taken out, in r²SCAN at the searches' cutoff, in our DFT code, 2 runs (112 atoms): 226 to 380 s each on 4 vCPUs (Intel Xeon).", "bands that could complete a lower chain, in r²SCAN at the searches' cutoff, in our DFT code (113 atoms): 27 s on one H100."]}